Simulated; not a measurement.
{"formula": "Fe4AlGe", "space_group": "Pmc2_1", "property": "plasma frequency and Fermi velocity", "method": {"name": "r²SCAN", "program": "The DFT code and BoltzTraP2 26.3.1", "known_error": "In our tests on 28 metals, its plasma frequencies missed the measured ones by 13% in the median and were mostly too high, most of all in the magnets Fe and FeSn, at 1.7 and 2.6 times the measured."}, "notes": ["BoltzTraP2 interpolated the bands from 1596 irreducible k-points. The sums over the Fermi surface are at 300 K, without spin–orbit coupling. The plasma frequency is Drude's, unscreened. All electrons are taken to have one mean free path λ, which isn't calculated. Correlations that make electrons heavier are left out.", "These are the figures of the magnetic order that is given, and can change much with that order.", "The remaining notes are on the crystal's structure and ground state.", "r²SCAN puts the magnetic metals Cr, Fe and Co too low in energy beside many of their compounds, so one that has been made can seem unstable, most of all where that element is among its competing phases.", "r²SCAN can give a metal moments that are too large, or that the real one lacks, and can choose the wrong order."], "values": {"plasma_frequency_eV": 4.56, "rms_fermi_velocity_1e5_m_per_s": 4.7, "resistivity_times_mean_free_path_1e-16_ohm_m2": 13.8, "lowest_plasma_frequency_eV": 3.98, "highest_plasma_frequency_eV": 5.23, "resistivity_times_mean_free_path_along_best_axis_1e-16_ohm_m2": 11.1, "resistivity_times_mean_free_path_along_worst_axis_1e-16_ohm_m2": 16.7, "spin_polarisation_of_current_percent": 66}, "structure": {"cell": {"a": 4.053, "b": 7.29, "c": 5.039}, "sites": [["Fe", "2a", 0, 0.0151, 0], ["Fe", "2a", 0, 0.341, 0.1414], ["Fe", "2b", 0.5, 0.1519, 0.7954], ["Fe", "2b", 0.5, 0.4815, 0.9372], ["Al", "2a", 0, 0.3265, 0.6511], ["Ge", "2b", 0.5, 0.1825, 0.2925]], "relaxed_in": "r²SCAN", "starting_structure": "a guess, made by putting other elements into another crystal's structure, and relaxing or resizing it with learned potentials"}, "ground_state": {"method": "r²SCAN", "program": "dft", "energy_above_hull_meV_per_atom": 49, "magnetic_order": "ferromagnetic"}, "notes_on_the_results": {"notes": ["The plasma frequency is 5.23 eV along a, 4.37 along c and 3.98 along b, with a root mean square of 4.56.", "The resistivity times λ is 11.1 × 10⁻¹⁶ Ω m² along a, 14.7 along c and 16.7 along b, with a harmonic mean of 13.8.", "The mean plasma frequency is 4.15 eV for the majority spin and 1.87 eV for the minority spin, which add in squares. In these sums the two spins have 0.15 and 0.30 states per eV and atom, with root-mean-square velocities of 7.39 and 2.37 × 10⁵ m/s. With one relaxation time, the current's spin polarisation is 66%, in favour of the majority spin."]}, "run_times": {"this_property": ["r²SCAN single point with band energies, 11 runs (12 atoms, 630 k-points, spin-polarised): from 40 s (bands at 96 k-points) to 73 s (bands at 320 k-points) on 16 vCPUs (AMD EPYC), summing to 12 min.", "BoltzTraP2, band interpolation and Boltzmann transport, 4 runs (12 atoms, 14 bands): from 15 s (244 irreducible k-points) to 28 s (1,596 irreducible k-points) on 4 vCPUs (AMD EPYC), summing to 77 s.", "Together these used 3.2 vCPU-hours."]}}